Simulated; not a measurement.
{"formula": "CsNa2Si17", "space_group": "Fd-3m", "property": "surface energy and work function", "of": {"face": "(1 1 0)", "terminations": ["2 Si, with Na at 0.55 Å and 3 Si at 1.21 Å beneath it as cut", "2 Si, with 3 Si at 1.21 Å beneath it as cut"]}, "method": {"name": "r²SCAN on a slab", "program": "dft", "known_error": "In our r²SCAN tests, work functions were 0.2 eV too low on average and up to 0.7 (37 faces of 16 crystals), and five elements' mean surface energies within 21% of measurement; compounds' are untested."}, "notes": ["The surface stress is rough: in our test on one face of a metal, it went from 0.8 to 1.9 N/m with the mesh and the thickness.", "The cut isn't flat, but goes round some atoms.", "The cut breaks 20.7 Cs–Si (3.95 to 4.04 Å), 13.0 Na–Si (3.20 to 3.38 Å) and 7.8 Si–Si (2.39 Å) bonds per nm², for the two new faces together.", "The slab's two sides differ, so its energy and stress are their means, and any pair of numbers is in the order of the terminations.", "The slab is bare and stoichiometric. A learned potential (PET-OMat) chose its cut and starting positions, from which r²SCAN relaxed it, with its middle held. A reconstruction may have been missed, and no other thickness was tried."], "caution": "Some of these results are doubtful; see the notes after them.", "structure": {"origin_choice": 2, "cell": {"a": 14.773}, "sites": [["Cs", "8a", 0.125, 0.125, 0.125], ["Na", "16d", 0.5, 0.5, 0.5], ["Si", "8b", 0.375, 0.375, 0.375], ["Si", "32e", 0.2828, 0.2828, 0.2828], ["Si", "96g", 0.0677, 0.0677, 0.87]], "relaxed_in": "r²SCAN", "starting_structure": "a measured one from the Crystallography Open Database", "slab": {"atoms": 80, "thickness_A": 10.4, "surface_cell": {"a": 10.45, "b": 14.77, "gamma": 90.0}}}, "values": {"mean_surface_energy_J_per_m2": 0.93, "work_function_eV": [3.73, 4.3], "mean_tensile_surface_stress_averaged_over_directions_N_per_m": -0.5, "outer_atoms_move_out_from_slab_middle_A": [{"Si": -0.46}, {"Si": -0.43}]}, "ground_state": {"method": "r²SCAN", "program": "dft", "energy_above_hull_meV_per_atom": 0, "magnetic_order": "none"}, "notes_on_the_results": {"notes": ["Relaxing moves Cs atoms by up to 1.1 Å, so the values are of a face that has rearranged, and may no longer end as it was cut.", "Another cut of this face gives 0.9 J/m², as the mean of its two sides.", "The remaining notes are on the crystal's structure and ground state.", "The ground state's Fermi level lies about 0.9 eV above a gap of about 1.0 eV, with 6 electrons between them for every 40 atoms."]}, "run_times": {"this_property": ["The learned potential PET-OMat, first guess at the structure, which DFT may not use (40 atoms): 10 s on 4 vCPUs (AMD EPYC).", "The learned potential PET-OMat, screening and relaxations of candidate slabs, 4 runs: from 2.2 min (at most 112 atoms, 1 face) to 8.2 min (at most 200 atoms, 4 faces) on 16 vCPUs, summing to 15 min.", "r²SCAN relaxation in a fixed cell, 5 runs (80 atoms, cell with vacuum): from 53 s (16 k-points, 5 steps) to 2.0 min (16 k-points, 9 steps) on 16 vCPUs (AMD EPYC), summing to 8.7 min.", "r²SCAN single point, 8 runs: from 55 s (80 atoms, 36 k-points, cell with vacuum) to 1.7 min (80 atoms, 24 k-points, cell with vacuum) on 16 vCPUs (AMD EPYC), summing to 11 min.", "Together these used 9.3 vCPU-hours.", "These runs were for 5 cuts of its faces together."]}}